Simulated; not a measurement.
{"formula": "CaRhSn", "space_group": "Pnma", "property": "relaxed structure and formation energy", "method": {"name": "r²SCAN", "program": "dft", "known_error": "On alloys and other crystals with few anions or none in our tests, it missed measured formation enthalpies by 0.05 eV per atom and volumes by 1.5% on average. Its competing phases and elements may have used any of our builds. Put on one zero, their energies agreed within 0.13 meV per atom in nine of ten, but about one magnetic run in fifty ended in another state."}, "notes": ["DFT took every step of the relaxation. No distortion of lower symmetry was looked for, except any that an order of spins or orbitals brings, so the crystal may be unstable against one.", "The values with spin–orbit coupling rest on a further run, with no atom moved. All the others leave it out.", "The hull is built from a list of measured and predicted phases of these elements, in the same method. Most of those were relaxed by a learned potential and then loosely by DFT, which in a few left the potential's cell as it was.", "In our tests the cohesive energies of 22 transition metals missed by 0.4 eV per atom on average, and a compound carries its elements' errors in proportion.", "The states at the Fermi level are averaged over about 0.1 eV.", "The formation energy is relative to fcc Ca, fcc Rh and grey Sn.", "r²SCAN puts grey tin, the reference for Sn, about 0.1 eV per atom too far below white tin, the metal (against the real difference in Mehl et al., arXiv:2010.07168). So a metal's formation energy can be about 0.1 eV too high for each Sn atom, as our fit to measured intermetallics also finds, with a wide scatter. That changes its energy above the hull only where elemental Sn is a competing phase."], "caution": "Some of these results are doubtful; see the notes after them.", "structure": {"cell": {"a": 7.278, "b": 4.53, "c": 7.92}, "sites": [["Ca", "4c", 0.0214, 0.25, 0.1816], ["Rh", "4c", 0.2909, 0.25, 0.8901], ["Sn", "4c", 0.1617, 0.25, 0.5726]], "relaxed_in": "r²SCAN", "before_relaxation": {"source": "a calculated one from the Alexandria database", "space_group": "Pnma", "cell": {"a": 7.288, "b": 4.548, "c": 8.012}, "sites": [["Ca", "4c", 0.0223, 0.25, 0.1811], ["Rh", "4c", 0.2862, 0.25, 0.8891], ["Sn", "4c", 0.1601, 0.25, 0.5706]]}}, "values": {"formation_energy_eV_per_atom": -0.725, "energy_above_hull_meV_per_atom": 26, "cohesive_energy_eV_per_atom": 4.32, "band_gap_eV": 0.0, "states_at_fermi_level_per_eV_per_atom": 0.58, "unenhanced_sommerfeld_coefficient_mJ_per_K2_per_mol_of_atoms": 1.36, "density_g_per_cm3": 6.66, "volume_Å3_per_atom": 21.76, "magnetic_order": "none", "formation_energy_with_spin_orbit_eV_per_atom": -0.722, "band_gap_with_spin_orbit_eV": 0.0, "states_at_fermi_level_with_spin_orbit_per_eV_per_atom": 0.58, "dimensions_of_bonding": 3, "is_polar": false, "nearest_neighbours_Å": {"Rh–Sn": 2.68, "Ca–Rh": 3.03}, "neighbours": {"Ca": "5 Rh (1 at 3.03, 2 at 3.12 and 2 at 3.26 Å), 6 Sn at 3.26 to 3.35 Å and 2 Ca at 3.67 Å", "Rh": "4 Sn (1 at 2.68, 2 at 2.71 and 1 at 2.72 Å) and 5 Ca (1 at 3.03, 2 at 3.12 and 2 at 3.26 Å)", "Sn": "4 Rh (1 at 2.68, 2 at 2.71 and 1 at 2.72 Å) and 6 Ca at 3.26 to 3.35 Å"}, "shortest_distances_of_other_pairs_Å": {"Sn–Sn": 3.46}, "lowest_mixture_of_other_formulas": [{"formula": "Ca3Rh2Sn2", "space_group": "Pbcm", "share_of_atoms": 0.5, "formation_energy_eV_per_atom": -0.76, "structure_is_from": "Alexandria"}, {"formula": "Ca4Rh7Sn6", "space_group": "Im-3m", "share_of_atoms": 0.405, "formation_energy_eV_per_atom": -0.672, "structure_is_by_analogy": true}, {"formula": "CaRhSn2", "space_group": "Cmcm", "share_of_atoms": 0.095, "formation_energy_eV_per_atom": -0.697, "structure_is_from": "the Materials Project"}], "energy_above_that_mixture_meV_per_atom": -6, "lower_form_from_a_second_start": {"space_group": "Pnma", "cell": {"a": 7.655, "b": 4.682, "c": 7.359}, "sites": [["Ca", "4c", 0.0182, 0.25, 0.1895], ["Rh", "4c", 0.3537, 0.25, 0.9334], ["Sn", "4c", 0.197, 0.25, 0.6082]]}}, "notes_on_the_results": {"notes": ["Started from a learned potential's guess instead, DFT relaxes the crystal into another form, with space group Pnma and 21.98 Å³ per atom, which is 26 meV per atom lower.", "Neighbours in that form: Ca has 4 Rh (1 at 3.05, 2 at 3.11 and 1 at 3.19 Å), 6 Sn at 3.23 to 3.37 Å and 2 Ca at 3.65 Å. Rh has 4 Sn (1 at 2.65, 1 at 2.68 and 2 at 2.70 Å) and 4 Ca (1 at 3.05, 2 at 3.11 and 1 at 3.19 Å). Sn has 4 Rh (1 at 2.65, 1 at 2.68 and 2 at 2.70 Å) and 6 Ca at 3.23 to 3.37 Å. The shortest Rh–Rh distance is 3.39 Å.", "The other values and the later notes are of the crystal, and not of that form.", "The crystal lies 26 meV per atom above another structure of this formula, one from OQMD in space group Pnma too, with much the same sites. That structure has a formation energy of −0.751 eV per atom and 21.9 Å³ per atom, and is listed with 12 atoms in its primitive cell. On its own mesh of k-points, that structure's gap is zero in r²SCAN.", "No lower state came from starting with parallel or opposed spins."]}, "run_times": {"relaxation_and_ground_state": ["The learned potential PET-MAD, first guess at the structure, which DFT may not use (12 atoms): 16 s on 4 vCPUs (Intel Xeon).", "r²SCAN single point, 15 runs (12 atoms): from 9 s (128 k-points, light settings) to 44 s (128 k-points, spin-polarised, light settings) on 4 vCPUs (AMD EPYC), summing to 6.2 min.", "r²SCAN single point, 7 runs: from 11 s (12 atoms, 350 k-points) to 23 s (24 atoms, 64 k-points, spin-polarised, light settings) on 16 vCPUs (AMD EPYC), summing to 1.9 min.", "r²SCAN relaxation, 2 runs (12 atoms, 144 k-points, 5 steps): 13 to 16 s each on 16 vCPUs (AMD EPYC).", "r²SCAN relaxation (12 atoms, 60 k-points, 4 steps): 15 s on 4 vCPUs (AMD EPYC).", "r²SCAN single point with band energies (12 atoms, 168 k-points, bands at 170 k-points): 17 s on 16 vCPUs (AMD EPYC).", "r²SCAN single point with density of states (12 atoms, 64 k-points, 512-point k-mesh for the density of states): 11 s on 16 vCPUs (AMD EPYC).", "r²SCAN+SOC single point with density of states (12 atoms, 64 k-points, 512-point k-mesh for the density of states): 30 s on 16 vCPUs (AMD EPYC).", "Together these used 81 vCPU-minutes."]}}